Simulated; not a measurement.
{"formula": "LaTiNbO6", "space_group": "C2", "property": "second-order optical susceptibility", "method": {"name": "r²SCAN perturbation theory to third order, for the electrons at low frequency with the ions held", "program": "The DFT code, with our own scripts for the figures over directions", "known_error": "In our tests on 17 crystals with gaps over 1.5 eV in r²SCAN, a main entry was typically 15% from the one measured with infrared light and at worst 3 times it, in NaNO₂, and small entries were far rougher."}, "notes": ["The response has local fields but no excitons, and keeps r²SCAN's own gap, which is about 3.8 eV on its k-mesh, though a mesh can miss the band edges.", "d is half of χ⁽²⁾, in Voigt's notation with x along a, y along b and z normal to both. Symmetry, and Kleinman's at low frequency, gives the entries that aren't listed, and all change sign in the inverted crystal.", "A powder's d is Kurtz and Perry's root mean square over orientations, which ignores phase matching. The largest d is a size, without its sign.", "Miller's ratio is the powder's d over the cube of the mean linear susceptibility.", "The remaining notes are on the crystal's structure and ground state.", "In a wide-gap oxide of Ti, V, Nb, Ta, Mo or W, the gap in r²SCAN is typically 0 to 15% below the measured edge of absorption, by our tests."], "structure": {"cell": {"a": 11.191, "b": 8.858, "c": 5.273, "beta": 115.06}, "sites": [["La", "2a", 0, 0, 0], ["La", "2b", 0, 0.3796, 0.5], ["Ti", "4c", 0.236, 0.6059, 0.2023], ["Nb", "4c", 0.2304, 0.77, 0.6955], ["O", "4c", 0.1411, 0.6063, 0.7931], ["O", "4c", 0.1406, 0.1498, 0.4041], ["O", "4c", 0.141, 0.2279, 0.9029], ["O", "4c", 0.1406, 0.7678, 0.2865], ["O", "4c", 0.1404, 0.9343, 0.7724], ["O", "4c", 0.1462, 0.4467, 0.2785]], "relaxed_in": "r²SCAN", "starting_structure": "a calculated one from the Materials Project"}, "values": {"powder_d_pm_per_V": 0.97, "largest_d_with_pump_and_harmonic_polarised_alike_pm_per_V": 1.68, "light_polarised_for_that_d": "at θ = 46° from z and φ = 125° from x", "d_pm_per_V": {"d23": 1.09, "d14": -0.54, "d16": 0.52, "d22": 0.21}, "refractive_indices_for_light_polarised": {"at θ = 61° from z and φ = 0° from x": 2.016, "along b": 2.251, "at θ = 29° from z and φ = 180° from x": 2.283}, "miller_ratio_pm_per_V": 0.018}, "ground_state": {"method": "r²SCAN", "program": "dft", "energy_above_hull_meV_per_atom": 14, "magnetic_order": "none"}, "notes_on_the_results": {"notes": ["The remaining notes are on the crystal's structure and ground state.", "The crystal lies 14 meV per atom above another structure of this formula, one from the Materials Project in space group Pna2_1."]}, "run_times": {"this_property": ["r²SCAN DFPT Raman tensors and χ⁽²⁾ with their ground state (18 atoms, 3×3×3 k-mesh, 36-point k-mesh for the density and further k-points of its own for the field's response): 45 s on 16 vCPUs (AMD EPYC)."]}}